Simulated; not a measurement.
{"formula": "Cu2HgSiTe2S2", "space_group": "C2", "property": "elastic stiffness", "method": {"name": "r²SCAN, from the stresses under strains of about 1% with the atoms relaxed, at 0 K", "program": "dft", "known_error": "In our tests of r²SCAN on semiconductors and insulators without moments, the bulk modulus was typically 6% from the measured one (167 crystals), and the shear modulus 4%, mostly too high (57)."}, "notes": ["The constants are the independent ones, in Voigt's notation, with x along a and y in the plane of a and b.", "The first three moduli are a polycrystal's, as Hill's means of Reuss's and Voigt's bounds, and they give the sound speeds and the Debye temperature. The hydrostatic bulk modulus is a single crystal's, in the limit of zero pressure. The minimum conductivity is Cahill's estimate of what vibrations alone would carry in the same solid fully disordered, at high temperature, and isn't the crystal's.", "An elastically stable crystal can still have unstable vibrations.", "The values leave out spin–orbit coupling.", "The remaining notes are on the crystal's structure and ground state.", "r²SCAN puts Cu's and Ag's filled d levels too high, so such a compound's gap is typically 0.6 to 1.1 eV too narrow, and can close."], "structure": {"cell": {"a": 12.314, "b": 5.816, "c": 5.8, "beta": 116.01}, "sites": [["Cu", "4c", 0.2499, 0, 0.3033], ["Hg", "2a", 0, 0.5007, 0], ["Si", "2b", 0, 0.0482, 0.5], ["Te", "4c", 0.1412, 0.7927, 0.861], ["S", "4c", 0.1261, 0.2376, 0.4032]], "relaxed_in": "r²SCAN", "starting_structure": "a calculated one from the Open Quantum Materials Database"}, "values": {"bulk_modulus_GPa": 63.5, "shear_modulus_GPa": 26.3, "young_modulus_GPa": 69.2, "poisson_ratio": 0.32, "elastically_stable": true, "elastic_constants_GPa": {"C11": 99.9, "C12": 52.6, "C13": 40.6, "C22": 87.4, "C23": 52.7, "C33": 92.5, "C44": 36.6, "C55": 24.0, "C66": 36.9, "C15": -12.3, "C25": 2.7, "C35": 7.7, "C46": 0.8}, "density_g_per_cm3": 6.01, "hydrostatic_bulk_modulus_GPa": 63.5, "bulk_modulus_bounds_GPa": [63.5, 63.5], "shear_modulus_bounds_GPa": [24.1, 28.4], "universal_anisotropy_index": 0.9, "bulk_over_shear_modulus": 2.42, "young_moduli_along_x_y_z_GPa": [57.5, 46.0, 56.6], "linear_compressibilities_along_x_y_z_per_TPa": [5.13, 4.87, 5.76], "longitudinal_sound_speed_km_per_s": 4.05, "transverse_sound_speed_km_per_s": 2.09, "mean_sound_speed_km_per_s": 2.34, "debye_temperature_K": 244, "minimum_lattice_thermal_conductivity_W_per_m_K": 0.56}, "ground_state": {"method": "r²SCAN", "program": "dft", "energy_above_hull_meV_per_atom": 76, "magnetic_order": "none"}, "run_times": {"this_property": ["r²SCAN relaxation in a fixed cell for the elastic constants, 9 runs (8 atoms, 12×12×12 k-mesh): from 1.9 min (2 steps) to 12 min (6 steps) on 16 vCPUs (AMD EPYC), summing to 58 min.", "r²SCAN single point for the elastic constants (8 atoms, 12×12×12 k-mesh): 85 s on 16 vCPUs (Intel Xeon).", "Together these used 16 vCPU-hours."]}}